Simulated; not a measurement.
{"property": "core-level binding energies and their shifts (XPS)", "surface": "bare W(110)", "species": "What this step leaves on the surface.", "step": "Further dissociation, on bare W(110): first ZnEt₂ dissociates at its bond to Et; and in this step the fragment gives Et to the face", "equation": "ZnEt* → Zn* + Et*", "notation": "A star marks what is bound to the surface. Et is ethyl.", "molecules": ["ZnEt₂, diethylzinc (DEZ)"], "structure_from": "r²SCAN+rVV10 in our DFT code relaxed it, after a search with a learned potential. In that functional the step's energy is -0.65 eV, where a negative one is downhill. That doesn't show that the step occurs, and the product may have lower forms.", "series": ["Core levels after a step on several surfaces: first ZnEt₂ dissociates at its bond to Et; and in this step the fragment gives Et to the face, changing the surface", "Core levels after a step on bare W(110): ZnEt₂ loses one Et after another, the first as it arrives from the gas, changing the number of ligands already lost"], "slab": "The slab was cut from the bulk crystal, with 4 atomic layers. The lowest 2 are held at the bulk's places. Here its cell has 64 W, Zn, 4 C and 10 H in all, on 1.13 nm², which makes 0.88 of the added species per nm².", "definition": "A binding energy is the energy that takes one electron out of that atom's core shell, with the other electrons relaxed and the nuclei held, as in the main line of an X-ray photoelectron spectrum (XPS). It counts from the Fermi level. For a shift from a gas, the clean face's work function is added. A shift is this line less the other, so that a positive one is a higher binding energy. Its initial-state part is the change in the depth of the shell's Kohn–Sham level without a hole, and its final-state part is the rest, which is negative where the hole is better screened. Satellites, multiplets and vibrations are left out.", "method": "Plane-wave PAW DFT in VASP 6.6.1, in r²SCAN, RPBE and PBEsol, all on that one structure, with a cutoff of 450 eV, real-space projectors, Gaussian smearing of 0.15 eV, a Γ-centred 3×3 mesh, and the Coulomb kernel cut off across the vacuum. The PAW files are W_sv_GW, Zn, C and H. Each energy is the difference of two self-consistent total energies, with and without the hole (ΔSCF). The hole is spherical and has no spin, and the rest of the core is frozen. The runs have no spin. The electron goes to the Fermi level. Our own classical correction, for a charge and its mirror image with the calculated dipole, takes out the repulsion of the hole's periodic images. Charges are Bader's, from critic2, and count the hole's own. They're only a rough guide to a shift, since a hole makes its atom's basin swell, and the border between two atoms of one element moves easily. So a species' gain of Bader electrons overstates what the hole draws from the slab, most of all where its atom is bonded to the surface. A bond here is a distance within about 0.4 Å of the sum of two covalent radii.", "scale": "The calculation gives only differences, so each functional is made to match one measured line of each element, which no shift depends on: Zn 2p3/2 at 1021.8 eV from the Fermi level in zinc (as given by the X-Ray Data Booklet); C 1s at 290.84 eV in CH4 gas (as given by Wang and Chong, 2025); W 4f7/2 at 31.4 eV from the Fermi level in tungsten (as given by the X-Ray Data Booklet).", "known_errors": "Our lab check was on faces of metals, clean and with atoms or small molecules. r²SCAN missed 19 measured shifts of the substrate's own top atoms by 0.07 eV on average, or 20% of their mean size (RPBE by 0.06 eV and PBEsol by 0.06 eV), and by 0.1 at most, and had the right sign in 15 of the 15 of 0.2 eV or more. It missed 34 binding energies by 0.20 eV on average, or 0.05% (RPBE by 0.26 eV and PBEsol by 0.27 eV), and by 0.7 at most. In a change of those from one species or surface to another it missed by 0.29 eV, or 23% of the changes' mean size. That met our own marks. It had no case like this one, with such a species on this sort of substrate, so these values' errors may be larger. The scale of Zn is set in a metallic crystal, and carries over to other materials less well. On such scales r²SCAN's binding energies of gases were off from measurements by -0.1 to +0.1 eV for Sn, -1.2 to -0.3 eV for Ti, -1.1 to -0.3 eV for Cr, +0.3 to +0.4 eV for Fe and +0.2 to +0.9 eV for Co (at most 0.3%), and no other element was tested. A distance between such a line and another element's has that error too, and shifts between like compounds should be surer. On the molecules by which we chose the PAW files, r²SCAN's shifts differed on average from those of all-electron PySCF, whose whole core relaxes, by 0.14 eV for Zn (6%; 3 molecules; 0.29 eV in the final-state part alone), 0.05 eV for C (1%; 10 molecules; 0.03 eV in the final-state part alone) and 0.07 eV for W (1%; 4 molecules; 0.03 eV in the final-state part alone). In tests on Al, Cu or Ru, a line moved by 0.02 eV on average and 0.07 at most with the holes twice as far apart, at the same coverage (6 holes, in PBEsol); by 0.01 eV on average and 0.02 at most with a finer k-mesh (6 holes, in PBEsol); by 0.04 eV on average and 0.14 at most with a cutoff of 600 eV and exact projectors (6 holes, in r²SCAN). At the top of a tall species the holes' distance moved one by 0.11 eV. No thicker slab of a metal was tested. No shift of a surface species from a free molecule was checked against measurements, and such a one also has the error of the face's vacuum level. The lines are for this coverage, and include the field of the species in the other cells. In three PBEsol tests outside metals, a quarter of the coverage moved a line by 0.14 to 0.37 eV, or 14 to 27% of the species' change to the vacuum level. A line also depends on its structure: bonds 0.02 Å shorter moved one molecule's Hf 4f by 0.22 eV.", "substrate": {"about": "Its own lines are of a hole in a supercell of 64 atoms of the bulk crystal, at the slab's calculated lattice. The scales' crystals have lattices of their own, so even a pure metal's line can differ a little from the one that sets its scale.", "binding_energy_eV": {"W 4f7/2": {"r²SCAN": 31.39, "RPBE": 31.39, "PBEsol": 31.39}}, "clean_face's_work_function_eV": {"r²SCAN": 4.92, "RPBE": 4.68, "PBEsol": 4.92}, "work_function_with_the_species_in_r²SCAN_eV": 3.66}, "lines": [{"line": "Zn 2p3/2", "atom": "Zn1", "which_is": "Zn, bonded to 4 W of the surface", "atoms_like_it_with_itself": 1, "bond_lengths_ang": {"surface W": [2.56, 2.57, 2.9, 2.98]}, "height_over_the_clean_face's_outermost_heavy_atom_ang": 2.0, "binding_energy_eV": {"r²SCAN": 1021.03, "RPBE": 1021.11, "PBEsol": 1021.12}, "shifts": [{"from": "free ZnEt2's Zn bonded to 2 C", "eV": {"r²SCAN": -2.47, "RPBE": -2.49, "PBEsol": -2.33}, "initial-state_part_in_r²SCAN_eV": 1.02, "final-state_part_in_r²SCAN_eV": -3.49}], "in_r²SCAN": {"bader_charge_without_and_with_the_hole_e": [-0.14, -0.07], "species'_gain_of_bader_electrons_with_the_hole": 0.92, "correction_for_the_hole's_images_already_included_eV": 0.0}}, {"line": "C 1s", "atom": "C2", "which_is": "C in C2H5, bonded to 2 H and C, and to 3 W of the surface", "atoms_like_it_with_itself": 2, "bond_lengths_ang": {"H": [1.13, 1.13], "C": [1.52], "surface W": [2.26, 2.45, 2.46]}, "height_over_the_clean_face's_outermost_heavy_atom_ang": 1.8, "binding_energy_eV": {"r²SCAN": 284.84, "RPBE": 284.88, "PBEsol": 284.96}, "shifts": [{"from": "free ZnEt2's C bonded to 2 H, C and Zn", "eV": {"r²SCAN": 0.3, "RPBE": 0.13, "PBEsol": 0.26}, "initial-state_part_in_r²SCAN_eV": 3.2, "final-state_part_in_r²SCAN_eV": -2.9}], "in_r²SCAN": {"bader_charge_without_and_with_the_hole_e": [-0.54, -1.23], "species'_gain_of_bader_electrons_with_the_hole": 0.67, "range_of_the_like_atoms'_initial-state_shifts_from_this_one_eV": [0.0, 0.17], "correction_for_the_hole's_images_already_included_eV": 0.0}}, {"line": "C 1s", "atom": "C3", "which_is": "C in C2H5, bonded to 3 H and C, and to W of the surface", "atoms_like_it_with_itself": 2, "bond_lengths_ang": {"H": [1.09, 1.09, 1.15], "C": [1.52], "surface W": [2.53]}, "height_over_the_clean_face's_outermost_heavy_atom_ang": 2.6, "binding_energy_eV": {"r²SCAN": 285.12, "RPBE": 285.12, "PBEsol": 285.11}, "shifts": [{"from": "free ZnEt2's C bonded to 3 H and C", "eV": {"r²SCAN": -0.33, "RPBE": -0.53, "PBEsol": -0.38}, "initial-state_part_in_r²SCAN_eV": 2.56, "final-state_part_in_r²SCAN_eV": -2.89}], "in_r²SCAN": {"bader_charge_without_and_with_the_hole_e": [-0.02, -1.11], "species'_gain_of_bader_electrons_with_the_hole": 0.61, "range_of_the_like_atoms'_initial-state_shifts_from_this_one_eV": [0.0, 0.17], "correction_for_the_hole's_images_already_included_eV": -0.02}}, {"line": "W 4f7/2", "atom": "W4", "which_is": "surface W bonded to H and 10 W, and to 2 C of the species", "atoms_like_it_with_itself": 2, "bond_lengths_ang": {"H": [2.06], "W": "2.73 to 3.18", "species C": [2.26, 2.53]}, "height_over_the_clean_face's_outermost_heavy_atom_ang": 0.1, "binding_energy_eV": {"r²SCAN": 31.36, "RPBE": 31.36, "PBEsol": 31.36}, "shifts": [{"from": "the substrate's own line", "eV": {"r²SCAN": -0.03, "RPBE": -0.03, "PBEsol": -0.03}, "initial-state_part_in_r²SCAN_eV": 0.03, "final-state_part_in_r²SCAN_eV": -0.06}], "in_r²SCAN": {"bader_charge_without_and_with_the_hole_e": [0.26, -0.32], "range_of_the_like_atoms'_initial-state_shifts_from_this_one_eV": [0.0, 0.09], "correction_for_the_hole's_images_already_included_eV": 0.0}}, {"line": "W 4f7/2", "atom": "W5", "which_is": "surface W bonded to H and 10 W, and to C of the species", "atoms_like_it_with_itself": 4, "bond_lengths_ang": {"H": [2.15], "W": "2.68 to 3.17", "species C": [2.45]}, "height_over_the_clean_face's_outermost_heavy_atom_ang": 0.0, "binding_energy_eV": {"r²SCAN": 31.22, "RPBE": 31.23, "PBEsol": 31.23}, "shifts": [{"from": "the substrate's own line", "eV": {"r²SCAN": -0.17, "RPBE": -0.16, "PBEsol": -0.16}, "initial-state_part_in_r²SCAN_eV": -0.02, "final-state_part_in_r²SCAN_eV": -0.15}], "in_r²SCAN": {"bader_charge_without_and_with_the_hole_e": [0.11, -0.46], "range_of_the_like_atoms'_initial-state_shifts_from_this_one_eV": [-0.09, 0.01], "correction_for_the_hole's_images_already_included_eV": 0.0}}, {"line": "W 4f7/2", "atom": "W6", "which_is": "surface W bonded to 10 W, and to Zn of the species", "atoms_like_it_with_itself": 4, "bond_lengths_ang": {"W": "2.65 to 3.30", "species Zn": [2.57]}, "height_over_the_clean_face's_outermost_heavy_atom_ang": 0.0, "binding_energy_eV": {"r²SCAN": 31.0, "RPBE": 31.02, "PBEsol": 31.04}, "shifts": [{"from": "the substrate's own line", "eV": {"r²SCAN": -0.39, "RPBE": -0.37, "PBEsol": -0.36}, "initial-state_part_in_r²SCAN_eV": -0.28, "final-state_part_in_r²SCAN_eV": -0.11}], "in_r²SCAN": {"bader_charge_without_and_with_the_hole_e": [-0.08, -0.69], "range_of_the_like_atoms'_initial-state_shifts_from_this_one_eV": [-0.01, 0.24], "correction_for_the_hole's_images_already_included_eV": 0.0}}], "agreement_of_the_functionals": {"shifts_whose_sign_they_agree_on": 5, "shifts_whose_sign_they_disagree_on": 0, "other_shifts_within_0.1_eV_of_zero_in_one_or_more": 1, "their_mean_span": "0.10 eV, or 16% of the shifts' mean size"}, "clean_face's_top_atoms'_binding_energies_in_r²SCAN_eV": ["W bonded to 10 W, 0.0 Å deep: 31.16", "W bonded to 14 W, 2.2 Å deep: 31.40"], "structure": {"about": "In Å, with z along the outward normal. The atoms with lines are numbered, and the rest of the species and the slab's nearest atoms follow.", "cell_ang": [[10.951, 0.0, 0.0], [-3.65, 10.325, 0.0], [0.0, 0.0, 20.0]], "atoms": ["Zn1 0.00 0.00 0.00", "C2 -5.75 2.11 -0.18", "C3 -4.71 1.38 0.65", "W4 -4.51 1.25 -1.87", "W5 -7.23 1.26 -1.93", "W6 -0.90 -1.38 -1.96", "C -1.16 5.95 0.62", "C -1.18 4.67 -0.22", "H -0.27 6.00 1.24", "H -1.17 6.96 0.06", "H -2.06 6.05 1.22", "H -2.14 4.11 0.05", "H -0.37 3.98 0.16", "H -4.12 2.06 1.27", "H -5.15 0.58 1.25", "H -3.90 0.82 0.05", "H -6.78 1.77 0.12", "H -5.76 3.21 0.11", "W -0.88 6.39 -1.85", "W -2.69 3.85 -1.93", "W -5.44 3.83 -1.91", "W 0.08 3.83 -1.94", "W 1.01 1.31 -1.96", "W -1.78 -2.63 -4.13", "W -6.33 2.53 -4.11", "W -0.01 -3.92 -1.98", "W 0.05 -0.05 -4.12", "W -8.17 -0.05 -4.12", "W -3.63 -1.36 -1.97", "W -5.44 -0.05 -4.10", "W -3.61 2.53 -4.11", "W -1.75 1.24 -1.95", "W 1.86 -1.31 -1.93", "W -6.35 -1.35 -1.95", "W -8.20 3.87 -1.97", "W -2.70 -0.04 -4.11", "W 0.97 -2.63 -4.11", "W -2.71 -3.94 -1.95", "W -9.07 2.54 -4.13"]}, "run_times": ["the ground state of a slab in VASP, in PBEsol and then RPBE and then r²SCAN (79 atoms): 6,360 s on 16 vCPUs (AMD EPYC).", "a core hole of a slab in VASP, in PBEsol and then RPBE and then r²SCAN, 6 runs (79 atoms): 4,917 to 8,344 s each on 16 vCPUs (AMD EPYC, Intel Xeon)."]}